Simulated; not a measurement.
{"formula": "La2Pd4InGa3", "space_group": "P-4m2", "property": "relaxed structure and formation energy", "method": {"name": "r²SCAN", "program": "dft", "known_error": "On alloys and other crystals with few anions or none in our tests, it missed measured formation enthalpies by 0.05 eV per atom and volumes by 1.5% on average. Its competing phases and elements may have used any of our builds. Put on one zero, their energies agreed within 0.13 meV per atom in nine of ten, but about one magnetic run in fifty ended in another state."}, "notes": ["The hull is built from a list of measured and predicted phases of these elements, in the same method. Most of those were relaxed by a learned potential and then loosely by DFT, which in a few left the potential's cell as it was.", "In our tests the cohesive energies of 22 transition metals missed by 0.4 eV per atom on average, and a compound carries its elements' errors in proportion.", "The states at the Fermi level are averaged over about 0.1 eV.", "A label such as Pd1 counts that element's sites, in the structure's order.", "Our list of phases has no other structure of this formula, so none was compared."], "values": {"formation_energy_eV_per_atom": -0.841, "energy_above_hull_meV_per_atom": 12, "cohesive_energy_eV_per_atom": 4.36, "band_gap_eV": 0.0, "states_at_fermi_level_per_eV_per_atom": 0.64, "unenhanced_sommerfeld_coefficient_mJ_per_K2_per_mol_of_atoms": 1.52, "density_g_per_cm3": 8.37, "volume_Å3_per_atom": 20.38, "magnetic_order": "none", "dimensions_of_bonding": 3, "is_polar": false, "nearest_neighbours_Å": {"Pd–Ga": 2.48, "Pd–In": 2.67, "La–Pd": 3.34}, "neighbours": {"La": "8 Pd (4 at 3.34 and 4 at 3.36 Å), 6 Ga (4 at 3.40 and 2 at 3.46 Å) and 2 In at 3.46 Å", "Pd1 and Pd2": "4 Ga at 2.53 Å, 4 Pd at 3.15 Å and 4 La at 3.34 Å", "Pd3": "3 Ga (1 at 2.48 and 2 at 2.67 Å), 2 In at 2.67 Å and 4 La at 3.36 Å", "In": "4 Pd at 2.67 Å, 4 Ga at 3.15 Å and 4 La at 3.46 Å [distorted cuboctahedron]", "Ga1": "4 Pd at 2.67 Å, 4 In at 3.15 Å and 4 La at 3.46 Å [distorted cuboctahedron]", "Ga2": "5 Pd (1 at 2.48 and 4 at 2.53 Å) and 4 La at 3.40 Å"}, "shortest_distances_of_other_pairs_Å": {"Ga–Ga": 3.96}, "lowest_mixture_of_other_formulas": [{"formula": "LaPd2Ga2", "space_group": "P4/nmm", "share_of_atoms": 0.75, "formation_energy_eV_per_atom": -0.87, "structure_is_from": "the Materials Project"}, {"formula": "La2Pd3In4", "space_group": "Pnma", "share_of_atoms": 0.15, "formation_energy_eV_per_atom": -0.801, "structure_is_from": "OQMD"}, {"formula": "LaPd3In2", "space_group": "Pnma", "share_of_atoms": 0.1, "formation_energy_eV_per_atom": -0.795, "structure_is_by_analogy": true}], "energy_above_that_mixture_meV_per_atom": 12}, "structure": {"cell": {"a": 4.45, "c": 10.295}, "sites": [["La", "2g", 0, 0.5, 0.2424], ["Pd", "1a", 0, 0, 0], ["Pd", "1b", 0.5, 0.5, 0], ["Pd", "2g", 0, 0.5, 0.6425], ["In", "1c", 0.5, 0.5, 0.5], ["Ga", "1d", 0, 0, 0.5], ["Ga", "2g", 0, 0.5, 0.8831]], "relaxed_in": "r²SCAN", "before_relaxation": {"source": "a calculated one from the Alexandria database", "space_group": "P-4m2", "cell": {"a": 4.361, "c": 10.898}, "sites": [["La", "2g", 0, 0.5, 0.2425], ["Pd", "1a", 0, 0, 0], ["Pd", "1b", 0.5, 0.5, 0], ["Pd", "2g", 0, 0.5, 0.6475], ["In", "1c", 0.5, 0.5, 0.5], ["Ga", "1d", 0, 0, 0.5], ["Ga", "2g", 0, 0.5, 0.8792]]}}, "notes_on_the_results": {"notes": ["DFT reaches this structure both by itself and after a learned potential has taken the relaxation's first steps. No distortion of lower symmetry was looked for, except any that an order of spins or orbitals brings, so the crystal may be unstable against one.", "The formation energy is relative to double hcp La, fcc Pd (ferromagnetic in r²SCAN, unlike the real metal; the moments lower that metal by about 10 meV per Pd atom), tetragonal In and α-Ga.", "No lower state came from starting with parallel or opposed spins."]}, "run_times": {"relaxation_and_ground_state": ["The learned potential PET-MAD, first guess at the structure, which DFT may not use (10 atoms): 13 s on 4 vCPUs (Intel Xeon).", "r²SCAN single point, 9 runs (10 atoms): from 11 s (196 k-points, light settings) to 35 s (192 k-points, spin-polarised, light settings) on 4 vCPUs (AMD EPYC), summing to 3.6 min.", "r²SCAN single point, 4 runs (20 atoms, spin-polarised, light settings): from 22 s (98 k-points) to 35 s (96 k-points) on 16 vCPUs (AMD EPYC), summing to 1.8 min.", "r²SCAN relaxation, 4 runs (10 atoms): from 9 s (196 k-points, 2 steps) to 18 s (196 k-points, 7 steps) on 16 vCPUs (AMD EPYC), summing to 55 s.", "r²SCAN relaxation (10 atoms, 72 k-points, 4 steps): 18 s on 4 vCPUs (AMD EPYC).", "r²SCAN single point with band energies (10 atoms, 256 k-points, bands at 115 k-points): 12 s on 16 vCPUs (AMD EPYC).", "Together these used 63 vCPU-minutes."]}}